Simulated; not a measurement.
{"formula": "C12H16Br4CuN2", "space_group": "P-1", "property": "orbital make-up of the electronic states", "method": {"name": "r²SCAN+rVV10, with Löwdin's projections of the states", "program": "our DFT code", "known_error": "In our tests on 61 crystals, our DFT code and VASP agreed within 0.05 eV on a centre and 1 point on a share nine times in ten, but another choice of orbitals often changes a share by 10 to 60% of itself, and typically moves a centre by 0.1 eV, or by 0.3 for an early metal's d and 0.7 for a metal's p."}, "notes": ["Our DFT code projects the states on free atoms' orbitals, made orthogonal by Löwdin's method, and our own script averages over energy, so counts and shares are approximate.", "A shell's centre is the mean energy of the middle 80% of its filled states, over all its element's atoms, and its marks are the means around their 10% and 90% points. Its count includes its share of the bonds, so a formally empty shell has one too.", "Energies are from the valence-band top, and states are counted down to −12 eV. A shell may have gaps between its marks, so its centre is a mean and needn't be a level. Weight in a distant band can pull a mark far out, and the centre too.", "The shares of the highest filled and the lowest empty state are means over any states that are degenerate with them. Those within 0.3 eV can differ, since a flatter band nearby can outweigh that state.", "The rest of the states lies in shells that aren't named, such as most elements' outer s, or in no orbital, as between the atoms. Most metals' empty p shells aren't projected on, so their neighbours' counts and shares take in part of that weight.", "These states are calculated without spin–orbit coupling, which would split Br 4p.", "The remaining notes are on the crystal's structure and ground state.", "r²SCAN binds monovalent Cu in halides too weakly against divalent Cu and the metal, by 0.3 to 0.5 eV for each Cu atom in our tests against measurement. So it makes the real CuCl, CuBr and CuI unstable, and halides with less Cu too stable.", "Without a U, the gap in r²SCAN+rVV10 of a compound with moments on an open d shell can be several times too narrow.", "r²SCAN+rVV10 can choose the wrong magnetic order, or give one to a crystal that really has none."], "caution": "Some of these results are doubtful; see the notes after them.", "structure": {"cell": {"a": 8.043, "b": 9.334, "c": 12.69, "alpha": 98.11, "beta": 92.02, "gamma": 114.48}, "sites": [["N", "2i", 0.1723, 0.278, 0.3992], ["N", "2i", 0.2549, 0.7058, 0.1166], ["H", "2i", 0.0448, 0.0718, 0.2875], ["H", "2i", 0.1322, 0.3406, 0.3516], ["H", "2i", 0.1791, 0.976, 0.0047], ["H", "2i", 0.1328, 0.6627, 0.1495], ["H", "2i", 0.1386, 0.9109, 0.399], ["H", "2i", 0.154, 0.152, -0.0089], ["H", "2i", 0.1866, 0.4892, 0.018], ["H", "2i", 0.3017, 0.0412, 0.6752], ["H", "2i", 0.2704, 0.1476, 0.1093], ["H", "2i", 0.2907, 0.8973, 0.5637], ["H", "2i", 0.3024, 0.4812, 0.5131], ["H", "2i", 0.3717, 0.9524, 0.8651], ["H", "2i", 0.415, 0.3412, 0.6319], ["H", "2i", 0.3289, 0.9253, 0.2123], ["H", "2i", 0.4954, 0.0743, 0.6061], ["H", "2i", 0.4759, 0.5937, 0.9297], ["Cu", "2i", 0.1214, 0.5173, 0.7326], ["C", "2i", 0.1259, 0.1227, 0.3644], ["C", "2i", 0.1802, 0.0373, 0.4267], ["C", "2i", 0.2467, 0.1059, 0.0229], ["C", "2i", 0.2739, 0.3562, 0.4925], ["C", "2i", 0.2863, 0.1134, 0.5249], ["C", "2i", 0.2899, 0.6108, 0.0396], ["C", "2i", 0.3339, 0.2764, 0.5565], ["C", "2i", 0.3452, 0.0245, 0.5954], ["C", "2i", 0.3716, 0.8591, 0.1506], ["C", "2i", 0.422, 0.1707, 0.9737], ["C", "2i", 0.4651, 0.0764, 0.8933], ["C", "2i", 0.4512, 0.6705, 0.9933], ["Br", "2i", 0.0261, 0.7021, 0.8352], ["Br", "2i", 0.1426, 0.2945, 0.8012], ["Br", "2i", 0.1555, 0.6291, 0.3821], ["Br", "2i", 0.4271, 0.6879, 0.7155]], "relaxed_in": "r²SCAN+rVV10", "starting_structure": "a measured one from the Crystallography Open Database"}, "values": {"filled_shells": {"N 2p": {"electrons_per_atom": 3.4, "centre_eV": -7.42, "lower_mark_eV": -11.5, "upper_mark_eV": -3.0}, "H 1s": {"electrons_per_atom": 0.6, "centre_eV": -6.18, "lower_mark_eV": -10.5, "upper_mark_eV": -3.7}, "Cu 3d": {"electrons_per_atom": 9.4, "centre_eV": -1.92, "lower_mark_eV": -3.1, "upper_mark_eV": -0.3}, "C 2p": {"electrons_per_atom": 2.8, "centre_eV": -5.37, "lower_mark_eV": -9.7, "upper_mark_eV": -2.1}, "Br 4p": {"electrons_per_atom": 5.6, "centre_eV": -1.33, "lower_mark_eV": -3.0, "upper_mark_eV": -0.3}}, "shares_within_0.3_eV_of_the_valence_band_top_percent": {"Br 4p": 67, "Cu 3d": 30, "C 2p": 1, "the rest": 1}, "shares_within_0.3_eV_of_the_conduction_band_bottom_percent": {"Br 4p": 50, "Cu 3d": 46, "C 2p": 1, "the rest": 3}, "shares_of_the_highest_filled_state_percent": {"Br 4p": 62, "Cu 3d": 37, "C 2p": 1, "the rest": 1}, "shares_of_the_lowest_empty_state_percent": {"Br 4p": 50, "Cu 3d": 46, "C 2p": 1, "the rest": 3}}, "ground_state": {"method": "r²SCAN+rVV10", "program": "our DFT code", "energy_above_hull_meV_per_atom": 140, "magnetic_order": "antiferromagnetic", "kind_of_order_is_decided_in_this_method": false}, "notes_on_the_results": {"notes": ["What a shell has below the lowest energy that is counted, as in the 2s bands of N, O and F, is left out, so its count can be short. That limit may run through a band here, so the marks and centres of N 2p and H 1s may depend on it.", "The remaining notes are on the crystal's structure and ground state.", "Its volume ends 9% smaller than in the measured structure from which it began. The calculation leaves out thermal and zero-point expansion.", "The magnetic order is undecided, since the lowest states are too close to rank with confidence."]}, "run_times": {"this_property": ["Our DFT code, r²SCAN+rVV10 single point with density of states (70 atoms, 48 k-points, 280-point k-mesh for the density of states, spin-polarised): 30 min on 16 vCPUs (Intel Xeon)."]}}